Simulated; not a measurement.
{"formula": "Mg3Cr2Al18", "space_group": "Fd-3m", "property": "magnetocrystalline anisotropy and orbital moments", "method": {"name": "r²SCAN with spin–orbit coupling, by second variation with a local stand-in for r²SCAN's exchange–correlation kernel in the spins' response", "program": "dft", "known_error": "We haven't tested its orbital moments against measurements."}, "notes": ["Orbital moments are means over a site's atoms, within atomic spheres, in second variation, and positive where parallel to the atom's spin.", "The finest k-mesh has 64 points, with 390 empty bands and a smearing of 0.1 eV.", "An element's sites are numbered as they come in the structure.", "The remaining notes are on the crystal's structure and ground state.", "r²SCAN can give a metal moments that are too large, or that the real one lacks, and can choose the wrong order."], "structure": {"origin_choice": 2, "cell": {"a": 14.408}, "sites": [["Mg", "8a", 0.125, 0.125, 0.125], ["Mg", "16c", 0, 0, 0], ["Cr", "16d", 0.5, 0.5, 0.5], ["Al", "48f", 0.4879, 0.125, 0.125], ["Al", "96g", 0.058, 0.058, 0.3263]], "relaxed_in": "r²SCAN", "starting_structure": "a calculated one from the Materials Project"}, "values": {"anisotropy_constant_MJ_per_m3": null, "spin_magnetisation_T": 0.09, "orbital_moments_μB": {"spins along a": {"Cr": -0.004}}}, "ground_state": {"method": "r²SCAN", "program": "dft", "energy_above_hull_meV_per_atom": 0, "magnetic_order": "ferromagnetic"}, "notes_on_the_results": {"notes": ["Spin–orbit coupling is added to the collinear state by second variation. In r²SCAN the spin moments within atomic spheres are Mg1 0.07, Mg2 −0.03, Cr 1.53 μB.", "The crystal and its order are cubic, so to second order in the coupling no direction is favoured. The fourth-order constant that is left isn't calculated. In a metal it is usually some hundredths of a MJ/m³, but can be much more where an atom has a large orbital moment."]}, "run_times": {"this_property": ["r²SCAN single point with force-theorem magnetic anisotropy (46 atoms, 4×4×4 k-mesh, spin-polarised): 82 s on 16 vCPUs (AMD EPYC)."]}}